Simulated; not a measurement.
{"formula": "Bi2Te2S", "space_group": "R3m", "property": "spin–orbit splittings at the band edges", "method": {"name": "r²SCAN with spin–orbit coupling", "program": "dft", "known_error": "In our tests on 11 semiconductors with no atom heavier than tellurium, r²SCAN's split-off energies were typically 5% under the measured ones (in Carrier and Wei, arXiv:cond-mat/0403409), while its gaps are usually too narrow, and its spin splittings have had only one test against measurement (Sakano et al., arXiv:1205.3005)."}, "notes": ["The bands, and so the gap, were made self-consistent with spin–orbit coupling, with no atom moved.", "The remaining notes are on the crystal's structure and ground state.", "Without spin–orbit coupling, the gap in r²SCAN+rVV10 of a compound of Pb, Bi or Po can be far wider than the real one, as it is in PbTe and Bi₂Te₃.", "With spin–orbit coupling a gap in r²SCAN+rVV10 is usually too narrow, so it needn't be nearer the real one than the gap without."], "structure": {"cell": {"a": 4.272, "c": 30.088}, "sites": [["Bi", "3a", 0, 0, 0], ["Bi", "3a", 0, 0, 0.1934], ["Te", "3a", 0, 0, 0.3917], ["Te", "3a", 0, 0, 0.5951], ["S", "3a", 0, 0, 0.8171]], "relaxed_in": "r²SCAN+rVV10", "starting_structure": "a calculated one from the Alexandria database"}, "values": {"r²SCAN_gap_without_the_coupling_eV": 1.05, "r²SCAN_gap_with_the_coupling_eV": 0.0}, "measured": ["Measured on Bi2Te2S (R-3m): band gap 0.22 eV (polycrystal, from the Seebeck coefficient against temperature)."], "ground_state": {"method": "r²SCAN+rVV10", "program": "dft", "energy_above_hull_meV_per_atom": 51, "magnetic_order": "none"}, "notes_on_the_results": {"notes": ["With the coupling any gap is under 0.05 eV in this functional, so there are no band edges to tell of.", "HSE06 with the coupling keeps a gap, of 0.10 eV.", "The remaining notes are on the crystal's structure and ground state.", "The crystal lies 51 meV per atom above another structure of this formula, a measured one (COD 9012420) in space group R-3m."]}, "run_times": {"this_property": ["r²SCAN single point, 2 runs (5 atoms): 6 s (64 k-points) and 8 s (338 k-points) on 4 vCPUs (AMD EPYC).", "r²SCAN single point with band energies, 3 runs (5 atoms, 64 k-points): from 7 s (bands at 22 k-points) to 11 s (bands at 46 k-points) on 4 vCPUs (AMD EPYC), summing to 28 s.", "r²SCAN+SOC single point with band energies (5 atoms, 64 k-points, with a search for the band edges over many further k-points): 17 s on 16 vCPUs (AMD EPYC).", "Together these used 7.3 vCPU-minutes."]}}